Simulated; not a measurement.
{"formula": "Dy2(SO3)2(SO4)·2H2O", "space_group": "C2/c", "property": "band gap", "method": {"name": "HSE06, without phonons or spin–orbit coupling", "program": "our DFT code", "known_error": "In our tests on 19 crystals other than halides to which it gave over 6 eV, HSE06 missed the measured gap, mostly an edge of absorption, by 0.65 eV on average, and was usually too narrow."}, "notes": ["HSE06's band edges were sought on its k-mesh, at points where the ground state's bands lie at or near their edges, and where its own levels pointed to a narrower gap. So a place that symmetry doesn't fix is usually taken from those bands, and is only rough.", "Real 4f levels can lie within the gap, and absorb light below it.", "Coordinates of k are in the reciprocal axes of the conventional cell.", "The remaining notes are on the crystal's structure and ground state.", "Dy is calculated as trivalent, with its 4f electrons held in the core, so their moment and levels are left out. Its PAW file is pslibrary's, regenerated with an added f projector that was set by agreement with VASP."], "structure": {"cell": {"a": 11.633, "b": 6.763, "c": 12.727, "beta": 102.31}, "sites": [["Dy", "8f", 0.1998, 0.0121, 0.1746], ["H", "8f", 0.0079, 0.3054, 0.3596], ["H", "8f", 0.0499, 0.1032, 0.4113], ["S", "4e", 0, 0.6669, 0.25], ["S", "8f", 0.2205, 0.4775, 0.576], ["O", "8f", 0.0204, 0.1781, 0.1214], ["O", "8f", 0.0432, 0.2086, 0.6718], ["O", "8f", 0.0953, 0.4655, 0.807], ["O", "8f", 0.1881, 0.0034, 0.4932], ["O", "8f", 0.2282, 0.1877, 0.3419], ["O", "8f", 0.2441, 0.3471, 0.1556]], "relaxed_in": "r²SCAN", "starting_structure": "a measured one from the Crystallography Open Database"}, "values": {"band_gap_eV": 6.81, "gap_type": "indirect", "valence_top_at": "Γ", "conduction_bottom_at": "zone-boundary point k = (0.5, 0.5, 0)", "least_direct_gap_eV": 6.88, "least_direct_gap_at": "near k = (0.12, 0.45, 0.04)"}, "ground_state": {"method": "r²SCAN", "program": "our DFT code", "energy_above_hull_meV_per_atom": 29, "band_gap_eV": 5.67, "magnetic_order_without_4f_moments": "none"}, "run_times": {"this_property": ["Our DFT code, HSE06 single point with band energies (42 atoms, 15 k-points, bands at 7 k-points): 6.2 min on 16 vCPUs (AMD EPYC)."]}}